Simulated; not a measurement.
{"formula": "PbBi4Te7", "space_group": "P-3m1", "property": "Seebeck coefficient against doping and temperature", "of": {"carriers": "holes"}, "method": {"name": "Boltzmann equation at a constant relaxation time, on HSE06's bands with spin–orbit coupling, as our own script fitted them to its levels and r²SCAN's", "program": "The DFT code and BoltzTraP2 26.3.1", "known_error": "In our tests on five undoped semimetals at 300 K, it had the wrong sign in two, and missed the measured coefficients by 8 to 79 μV/K, while it gave another, Fe₂VAl, a false gap of about 1 eV. In later tests with the DFT code on ScAs and WSi₂, whose bands overlap by over 1 eV, it had the right signs, and missed their small coefficients by up to 7 μV/K. In our tests on 16 doped crystals with gaps under 1 eV in r²SCAN, it missed 66 measured coefficients by 20 μV/K in the median, and nine in ten by under 70. Our checks add no k-points between the lines that a note describes, so a value can occasionally be off by several times what they show, above all where many bands cross near an edge, as in a supercell."}, "notes": ["Each mass is that of one parabolic band with as many holes and the same conductivity or Seebeck coefficient. Those are of the holes alone, and count the undoped crystal's own among them.", "The values without an axis are for grains of all orientations side by side.", "While one sign of carrier conducts, the coefficient depends on how the relaxation time changes with energy, and not on its length. The second set of values has scattering in proportion to the density of states, which in doped crystals missed measurements by more, nearly always falling short, and sometimes had the wrong sign.", "The highest power factor is sought among the dopings of 10¹⁷ to 10²¹ per cm³ that give the coefficient the carriers' own sign, and leave the Fermi level within 0.5 eV of the gap.", "Doping only moves the Fermi level in the static crystal's bands, which is crude at 10²¹ per cm³. Phonon drag and polarons are left out, and whether the crystal can be so doped or so heated isn't calculated.", "The remaining notes are on the crystal's structure and ground state.", "The ground state's two gaps alone don't show whether spin–orbit coupling has inverted the bands.", "Without spin–orbit coupling, the gap in r²SCAN+rVV10 of a compound of Pb, Bi or Po can be far wider than the real one, as it is in PbTe and Bi₂Te₃.", "With spin–orbit coupling a gap in r²SCAN+rVV10 is usually too narrow, unless the bands are inverted, so it needn't be nearer the real one than the gap without."], "caution": "Some of these results are doubtful; see the notes after them.", "values": {"net_doping_per_cm3": [1e+18, 1e+19, 1e+20, 1e+21], "seebeck_coefficient_microvolt_per_K": {"300 K": [130, 272, 111, 19], "600 K": [24, 110, 168, null], "900 K": [null, null, 162, null]}, "seebeck_coefficient_with_scattering_by_density_of_states_microvolt_per_K": {"300 K": [-27, 106, 63, -28], "600 K": [-104, -69, 74, null], "900 K": [-94, -90, -8, null]}, "seebeck_coefficient_by_axis_microvolt_per_K": {"a": {"300 K": [108, 267, 109, 11], "600 K": [3, 88, 162, 42], "900 K": [-14, 11, 147, 76]}, "c": {"300 K": [381, 311, 124, null], "600 K": [303, 309, 198, null], "900 K": [null, null, null, null]}}, "conductivity_over_relaxation_time_1e18_per_ohm_m_s": {"300 K": [0.3, 1.1, 9.7, 36], "600 K": [2.0, 2.2, 7.9, null], "900 K": [4.5, 4.5, 7.2, null]}, "conductivity_over_relaxation_time_by_axis_1e18_per_ohm_m_s": {"a": {"300 K": [0.42, 1.4, 12, 42], "600 K": [2.8, 2.9, 10, 42], "900 K": [6.3, 6.2, 9.1, 39]}, "c": {"300 K": [0.072, 0.37, 4.0, null], "600 K": [0.44, 0.63, 3.5, null], "900 K": [null, null, null, null]}}, "undoped_seebeck_coefficient_microvolt_per_K": {"300 K": 8, "600 K": 14, "900 K": null}, "undoped_seebeck_coefficient_with_scattering_by_density_of_states_microvolt_per_K": {"300 K": -90, "600 K": -106, "900 K": -95}, "undoped_seebeck_coefficient_by_axis_microvolt_per_K": {"a": {"300 K": -14, "600 K": -7, "900 K": -17}, "c": {"300 K": 343, "600 K": 301, "900 K": null}}, "undoped_conductivity_over_relaxation_time_1e18_per_ohm_m_s": {"300 K": 0.29, "600 K": 2.0, "900 K": 4.5}, "undoped_conductivity_over_relaxation_time_by_axis_1e18_per_ohm_m_s": {"a": {"300 K": 0.41, "600 K": 2.8, "900 K": 6.3}, "c": {"300 K": 0.054, "600 K": 0.43, "900 K": null}}, "undoped_carriers_of_each_sign_per_cm3": {"300 K": 1.2e+18, "600 K": 1e+19, "900 K": 2.8e+19}, "fermi_level_below_the_valence_band_top_eV": {"300 K": [-0.03, 0.01, 0.1, 0.32], "600 K": [-0.07, -0.04, 0.07, 0.3], "900 K": [-0.1, -0.08, 0.02, 0.27]}, "conductivity_mass_in_electron_masses": {"300 K": [0.27, 0.28, 0.29, 0.79], "600 K": [0.33, 0.34, 0.37, null], "900 K": [0.45, 0.45, 0.48, null]}, "seebeck_mass_in_electron_masses": {"300 K": [0.88, 0.92, 0.88, null], "600 K": [0.87, 0.87, 0.84, null], "900 K": [null, null, 0.88, null]}, "highest_power_factor_over_relaxation_time_1e10_W_per_m_K2_s": {"300 K": 13, "600 K": null, "900 K": null}, "doping_at_that_power_factor_per_cm3": {"300 K": 5e+19, "600 K": null, "900 K": null}, "seebeck_coefficient_at_that_power_factor_microvolt_per_K": {"300 K": 156, "600 K": null, "900 K": null}, "gap_of_these_bands_eV": 0.07}, "structure": {"cell": {"a": 4.423, "c": 24.685}, "sites": [["Pb", "1a", 0, 0, 0], ["Bi", "2d", "1/3", "2/3", 0.1616], ["Bi", "2d", "1/3", "2/3", 0.4179], ["Te", "1b", 0, 0, 0.5], ["Te", "2c", 0, 0, 0.2299], ["Te", "2d", "1/3", "2/3", 0.651], ["Te", "2d", "1/3", "2/3", 0.9207]], "relaxed_in": "r²SCAN+rVV10", "starting_structure": "a calculated one from the Materials Project"}, "ground_state": {"method": "r²SCAN+rVV10", "program": "dft", "energy_above_hull_meV_per_atom": 1, "magnetic_order": "none"}, "notes_on_the_results": {"notes": ["The bands are r²SCAN's, corrected by a fit to HSE06's own levels at 34 k-points. Near the edges the fit misses a point that is left out of it by about 3 meV, on average.", "The bands have a gap of 0.07 eV, against a gap of 0.06 eV in r²SCAN with spin–orbit coupling. A narrow gap or an overlap can change much with the method, and these results with it. HSE06 was made self-consistent on a thin k-mesh, which can widen a narrow gap by about 0.05 eV.", "The sums count the calculated bands' states within 1.2 eV of the band edges, with BoltzTraP2's limit on the Fermi function's argument (fd._FD_XMAX) set to 60. For the second set, our script finds the mean squared velocity at each energy in bins of 0.005 meV, on up to eight randomly shifted k-meshes.", "BoltzTraP2 interpolated the bands from 922 k-points that symmetry leaves distinct, and misses further points near the edges by about 1 meV. The crystal's lattice planes lie up to 24.7 Å apart, so each k-point near a band edge was put on a line of 16 across the zone, at right angles to those planes. As a check, the sums were repeated with lines of half as many, and with a Fourier series that is smoother from one line to the next, and on a coarser mesh of the interpolated bands, each time with other random shifts. That changes the given tables of Seebeck coefficients and conductivities by 5% or less, with a coefficient's size taken as at least 86 μV/K and at most 500. Any that it changes by over 5%, or doesn't give, is null, as is an axis's coefficient wherever its conductivity is. So is any mass or power factor that rests on one, or itself changes by over 10%, or whose best doping isn't settled.", "The undoped crystal's own electrons and holes change the coefficient by 10 μV/K or more up to 10¹⁹ per cm³ at 300 K, up to 10¹⁹ at 600 K and up to 10²⁰ at 900 K, and the second set's often at heavier doping and lower temperature too. Those values hang on the gap, and on giving electrons and holes the same relaxation time.", "The undoped values hang on the gap, and the coefficient above all on the assumption that electrons and holes have the same relaxation time. At 300 and 600 K the two sets disagree even in its sign, so the bands alone don't settle it."]}, "run_times": {"this_property": ["r²SCAN single point, 2 runs (12 atoms): 12 s (25 k-points) and 23 s (144 k-points) on 4 vCPUs (AMD EPYC).", "r²SCAN single point with band energies (12 atoms, 98 k-points, bands at 38 k-points): 11 s on 16 vCPUs (AMD EPYC).", "r²SCAN single point with band energies (12 atoms, 98 k-points, bands at 3 k-points): 18 s on 4 vCPUs (AMD EPYC).", "r²SCAN+SOC single point with band energies, 5 runs (12 atoms, 98 k-points): from 20 s (bands at 4 k-points) to 97 s (bands at 67 k-points) on 16 vCPUs (AMD EPYC), summing to 3.7 min.", "Gaussian-process model of a hybrid's correction to the bands, 3 runs: 1 to 2 s each on 4 vCPUs, summing to 4 s.", "HSE06+SOC single point with band energies, 5 runs (12 atoms, 16 k-points, bands at 6 k-points, light settings): 79 s to 1.9 min each on 32 vCPUs (AMD EPYC), summing to 8.1 min.", "r²SCAN+SOC single point with band energies, 10 runs (12 atoms, 98 k-points): from 47 s (bands at 79 k-points) to 5.0 min (bands at 78 k-points) on 16 vCPUs (Intel Xeon), summing to 28 min.", "BoltzTraP2, band interpolation and Boltzmann transport, 4 runs (12 atoms, 12 bands): from 32 s (466 irreducible k-points) to 83 s (922 irreducible k-points) on 4 vCPUs (AMD EPYC), summing to 4.1 min.", "Together these used 13 vCPU-hours."]}}